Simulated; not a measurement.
{"formula": "BaB2S4", "space_group": "R-3c", "property": "surface energy and band edges", "of": {"face": "(0 0 0 1)", "termination": "Ba, with 3 S at 0.90 Å beneath it as cut"}, "method": {"name": "r²SCAN+rVV10 on a slab, with HSE06 for the band edges that are marked so", "program": "dft", "known_error": "In our tests on ten faces, ionisation energies were on average 0.4 eV off in HSE06 and 0.8 in r²SCAN, and up to 1.1 and 1.7 too low (MgO), and seven faces' affinities 0.3 and 0.4 eV off on average, and up to 0.9 and 1.2; the surface energy is untested."}, "notes": ["The band edges are the crystal's own, and leave out the face's states in the gap.", "The cut breaks 8.9 Ba–S (3.30 Å) bonds per nm², for the two new faces together.", "The slab is bare and stoichiometric. A learned potential (PET-OMat) chose its cut and starting positions, from which r²SCAN+rVV10 relaxed it, with its middle held. A reconstruction may have been missed.", "The remaining notes are on the crystal's structure and ground state.", "The gap in r²SCAN+rVV10 is typically 20 to 30% too narrow, by our tests."], "caution": "Some of these results are doubtful; see the notes after them.", "structure": {"cell": {"a": 8.822, "c": 44.863}, "sites": [["Ba", "6a", 0, 0, 0.25], ["Ba", "12c", 0, 0, 0.1506], ["B", "36f", 0.0314, 0.2129, 0.4597], ["S", "36f", 0.0332, 0.2269, 0.5422], ["S", "36f", 0.0374, 0.2796, 0.7971]], "relaxed_in": "r²SCAN+rVV10", "starting_structure": "a calculated one from the Open Quantum Materials Database", "slab": {"atoms": 84, "thickness_A": 29.9, "surface_cell": {"a": 8.82, "b": 8.82, "gamma": 120.0}}}, "values": {"surface_energy_J_per_m2": 0.3, "ionisation_energy_eV": 7.16, "electron_affinity_eV": 3.96, "ionisation_energy_hse06_eV": 7.61, "electron_affinity_hse06_eV": 3.71, "gap_at_face_eV": 2.58, "filled_surface_states_above_valence_top_eV": 0.62, "tensile_surface_stress_averaged_over_directions_N_per_m": -0.7, "outer_atoms_move_out_from_slab_middle_A": {"Ba": -1.8}}, "ground_state": {"method": "r²SCAN+rVV10", "program": "dft", "energy_above_hull_meV_per_atom": 32, "magnetic_order": "none"}, "notes_on_the_results": {"notes": ["Relaxing moves Ba atoms by up to 1.8 Å, so the values are of a face that has rearranged, and may no longer end as it was cut.", "Another cut of this face, which the learned potential puts about as low or lower, wasn't calculated to the end or failed a check.", "The remaining notes are on the crystal's structure and ground state.", "The crystal lies 32 meV per atom above another structure of this formula, a measured one (COD 1510637) in space group Cc."]}, "run_times": {"this_property": ["The learned potential PET-OMat, first guess at the structure, which DFT may not use (42 atoms): 17 s on 4 vCPUs (AMD EPYC).", "The learned potential PET-OMat, screening and relaxations of candidate slabs, 5 runs: from 2.9 min (at most 128 atoms, 1 face) to 15 min (at most 128 atoms, 12 faces) on 16 vCPUs (AMD EPYC), summing to 30 min.", "r²SCAN+rVV10 relaxation in a fixed cell, 6 runs (cell with vacuum): from 16 s (42 atoms, 4 k-points, 7 steps) to 4.3 min (126 atoms, 2 k-points, 8 steps) on 16 vCPUs, summing to 11 min.", "r²SCAN+rVV10 single point, 12 runs: from 7 s (42 atoms, 9 k-points, cell with vacuum) to 1.7 min (126 atoms, 6 k-points, cell with vacuum) on 16 vCPUs, summing to 5.2 min.", "r²SCAN+rVV10 single point with band energies, 3 runs: from 7 s (42 atoms, 16 k-points, bands at 1 k-point) to 2.3 min (126 atoms, 6 k-points, bands at 10 k-points, cell with vacuum) on 16 vCPUs, summing to 3.1 min.", "HSE06 single point with band energies (42 atoms, 16 k-points, bands at 3 k-points): 2.1 min on 32 vCPUs (Intel Xeon).", "HSE06 single point, 2 runs (cell with vacuum): 21 s (42 atoms, 4 k-points) and 4.1 min (84 atoms, 2 k-points) on 16 vCPUs.", "Together these used 15 vCPU-hours.", "These runs were for 4 cuts of its faces together."]}}